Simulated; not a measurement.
{"material": "rutile TiO₂ with 1 Y for Ti and 1 V for Ti in 16 formula units, in the lowest arrangement found, stress-free", "wanted": "its energy against competing phases", "series": ["rutile TiO₂ with 1 M for Ti and 1 V for Ti in 16 formula units, in the lowest arrangement found, stress-free: M changes", "rutile TiO₂ with 1 Y for Ti in 16 formula units, made neutral, in the lowest arrangement found, stress-free: what makes it neutral changes", "rutile TiO₂ with 1 Y for Ti and 1 M for Ti in 16 formula units, in the lowest arrangement found, stress-free: M changes", "rutile TiO₂ with n times 1 Y for Ti and 1 V for Ti, in the lowest arrangement found, stress-free: the share changes"], "method": "Plane-wave PAW DFT in VASP 6.6.1 (a patched build, r10), at 0 K and without spin, in a neutral periodic cell, Ti₁₄YVO₃₂. It has a cutoff of 600 eV, mostly the GW potentials, a correction for Pulay stress, and 8 k-points, moved a quarter of a step off Γ. The learned potential PET-MAD relaxed all 6 distinct arrangements of the added and missing atoms. It then searched for distortions from 190 shaken starts, and PBEsol relaxed its lowest 5 minima and went on from the lowest. The arrangements had two searches, of which the second and longer favoured symmetric ones, and replaced the first only if PBEsol put it 3 meV per formula unit lower. Each functional relaxed the atoms and the lattice itself, and went on downhill wherever a vibration at Γ was unstable, alone or with a strain, whose stiffness was taken from the learned potential. So only distortions with this cell's period were tried. Each other phase has its own search and relaxations, in a cell and on a k-mesh of its own. The α-PbO₂-type cell had no test of its vibrations in DFT. HSE06's energies are for the r²SCAN+rVV10 structures, as PBEsol's on a fine k-mesh plus the hybrid's change from it on a coarse one.", "definitions": "A formula unit is that of the undoped host, TiO₂, with its share of any added or missing atoms. Energies have no zero-point or thermal part, and no surfaces. A cell's framework is the bonds of the cations on Ti's sites, up to 1.3 times each one's mean length. The cell counts as its phase while it keeps most of the ideal framework's bonds, gains few others, and keeps roughly its shape, so it may be tilted, distorted, or rebuilt around a dopant. Coordinations are Hoppe's effective ones.", "known_errors": ["Against measurements, where the first method is judged by marks that were set beforehand.", "The enthalpy from undoped rutile to anatase, brookite and α-PbO₂-type TiO₂, in r²SCAN+rVV10, PBEsol, the LDA and HSE06: 3 changes are off by 169%, 287%, 240% and 305% of their mean size (mark 50%); the sign is right in 0, 0, 0 and 0 of 3 (mark 100%). That misses.", "Every method here puts undoped anatase, brookite and α-PbO₂-type TiO₂ below rutile, though all three are measured to lie above it.", "In four cases, finer k-meshes moved these energies by up to 1.5 meV per formula unit (6% of that difference), and HSE06's by up to 4 meV (1% of that one).", "A doped cell is one arrangement, and not an average over them. So the arrangement, and the cell's shape, can decide the sign of a change, and of a trend with the share.", "The learned potential slightly favours polar forms. Of the first 135 cells that were searched again from another seed, two ended lower, by 1 and 4 meV per formula unit. "], "the anatase phase's energy over the rutile one's, in meV per formula unit": {"r²SCAN+rVV10": 8.2, "PBEsol": -50.2, "LDA": -19.5, "HSE06": -84.9, "methods_agree_on_the_sign": "no"}, "the α-PbO₂-type phase's energy over the rutile one's, in meV per formula unit": {"r²SCAN+rVV10": -44.4, "PBEsol": -35.2, "LDA": -43.8, "HSE06": -23.9, "methods_agree_on_the_sign": "yes"}, "changes": {"from": "rutile TiO₂, stress-free", "the anatase phase's energy over the rutile one's, in meV per formula unit": {"r²SCAN+rVV10": 12.5, "PBEsol": 12.6, "LDA": 15.1, "HSE06": 6.4, "methods_agree_on_the_sign": "yes"}, "the α-PbO₂-type phase's energy over the rutile one's, in meV per formula unit": {"r²SCAN+rVV10": -17.8, "PBEsol": -12.8, "LDA": -15.3, "HSE06": -17.7, "methods_agree_on_the_sign": "yes"}}, "each_phase_in_r²SCAN+rVV10": {"rutile": {"space_group": "P1", "a_b_c_A": [4.615, 4.614, 2.983], "volume_per_formula_unit_A3": 31.76, "mean_bond_A_and_coordination": {"Ti": [1.951, 5.8], "V": [1.797, 4.6], "Y": [2.189, 6.0]}, "framework's_bonds": {"ideal": 96, "lost": 0, "new": 0}, "largest_shift_from_an_ideal_site_A": 0.37, "HSE06_gap_eV": 3.14}, "anatase": {"space_group": "P1", "a_b_c_A": [3.797, 3.783, 9.717], "volume_per_formula_unit_A3": 34.89, "mean_bond_A_and_coordination": {"Ti": [1.942, 5.8], "V": [1.795, 4.5], "Y": [2.189, 5.8]}, "framework's_bonds": {"ideal": 96, "lost": 1, "new": 0}, "largest_shift_from_an_ideal_site_A": 0.63, "HSE06_gap_eV": 3.49}, "α-PbO₂-type": {"space_group": "P1", "a_b_c_A": [4.578, 5.521, 4.915], "volume_per_formula_unit_A3": 31.05, "mean_bond_A_and_coordination": {"Y": [2.2, 5.8], "Ti": [1.939, 5.4], "V": [1.785, 4.4]}, "framework's_bonds": {"ideal": 96, "lost": 0, "new": 0}, "largest_shift_from_an_ideal_site_A": 0.4, "HSE06_gap_eV": 3.72}}, "run_times": ["a search with the learned potential PET-MAD, 3 runs (48 atoms): 178 to 374 s each on 16 vCPUs (AMD EPYC).", "a search with the learned potential PET-MAD, 3 runs (48 atoms): 205 to 442 s each on 32 vCPUs (AMD EPYC, Intel Xeon).", "PBEsol relaxation in VASP, 21 runs (48 atoms): 135 to 1,236 s each on 32 vCPUs (AMD EPYC, Intel Xeon).", "PBEsol forces on displaced atoms in VASP, 25 runs (48 atoms): 1,063 to 3,125 s each on 32 vCPUs (AMD EPYC, Intel Xeon).", "r²SCAN+rVV10 relaxation in VASP, 6 runs (48 atoms): 567 to 1,696 s each on 32 vCPUs (AMD EPYC, Intel Xeon).", "PBEsol permittivity and Born charges by perturbation theory in VASP, 3 runs (48 atoms): 3,300 to 6,363 s each on 32 vCPUs (AMD EPYC).", "r²SCAN+rVV10 forces on displaced atoms in VASP, 23 runs (48 atoms): 1,031 to 2,106 s each on 32 vCPUs (AMD EPYC, Intel Xeon).", "r²SCAN+rVV10 relaxation under constant forces in VASP, 5 runs (48 atoms): 2,595 to 4,057 s each on 32 vCPUs (AMD EPYC, Intel Xeon).", "r²SCAN+rVV10 levels on a fine mesh in VASP (48 atoms): 1,478 s on 32 vCPUs (AMD EPYC).", "PBEsol relaxation under constant forces in VASP, 4 runs (48 atoms): 396 to 1,219 s each on 32 vCPUs (AMD EPYC, Intel Xeon).", "PBEsol levels on a fine mesh in VASP, 4 runs (48 atoms): 733 to 1,123 s each on 32 vCPUs (AMD EPYC).", "LDA relaxation in VASP, 5 runs (48 atoms): 116 to 1,268 s each on 32 vCPUs (AMD EPYC, Intel Xeon).", "LDA forces on displaced atoms in VASP, 13 runs (48 atoms): 261 to 2,397 s each on 32 vCPUs (AMD EPYC, Intel Xeon).", "LDA permittivity and Born charges by perturbation theory in VASP (48 atoms): 3,553 s on 32 vCPUs (Intel Xeon).", "LDA relaxation under constant forces in VASP, 3 runs (48 atoms): 430 to 1,314 s each on 32 vCPUs (AMD EPYC, Intel Xeon).", "LDA levels on a fine mesh in VASP (48 atoms): 1,032 s on 32 vCPUs (AMD EPYC).", "HSE06 single point in VASP, 3 runs (48 atoms): 1,437 to 1,937 s each on 32 vCPUs (AMD EPYC, Intel Xeon).", "dielectric-dependent hybrid single point in VASP (48 atoms): 1,677 s on 32 vCPUs (AMD EPYC)."]}